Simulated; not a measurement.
{"formula": "KPbGaTe3", "space_group": "Cmcm", "property": "relaxed structure and formation energy", "method": {"name": "r²SCAN+rVV10", "program": "dft"}, "notes": ["A learned potential took the relaxation's first steps, and DFT finished it. No distortion of lower symmetry was looked for, except any that an order of spins or orbitals brings, so the crystal may be unstable against one.", "The values with spin–orbit coupling rest on a further run, with no atom moved. All the others leave it out. In our tests on four compounds of Pb, formation energies lay 0.12 eV per atom below measured enthalpies on average without the coupling, and 0.03 below with it.", "The hull is built from a list of measured and predicted phases of these elements, in the same method. Most of those were relaxed by a learned potential and then loosely by DFT, which in a few left the potential's cell as it was.", "Without spin–orbit coupling, which lowers free atoms of Tl, Pb, Bi and Po, the cohesive energy is too high.", "A label such as Te1 counts that element's sites, in the structure's order.", "The formation energy is relative to bcc K, fcc Pb, α-Ga and trigonal Te.", "Our list of phases has no other structure of this formula, so none was compared.", "Its two gaps alone don't show whether spin–orbit coupling has inverted the bands.", "Without spin–orbit coupling, the gap in r²SCAN+rVV10 of a compound of Pb, Bi or Po can be far wider than the real one, as it is in PbTe and Bi₂Te₃.", "With spin–orbit coupling a gap in r²SCAN+rVV10 is usually too narrow, unless the bands are inverted, so it needn't be nearer the real one than the gap without."], "caution": "Some of these results are doubtful; see the notes after them.", "structure": {"cell": {"a": 4.432, "b": 15.357, "c": 12.192}, "sites": [["K", "4c", 0, 0.2579, 0.25], ["Pb", "4a", 0, 0, 0], ["Ga", "4c", 0, 0.5497, 0.25], ["Te", "4c", 0, 0.9399, 0.25], ["Te", "8f", 0, 0.3583, 0.5716]], "relaxed_in": "r²SCAN+rVV10", "before_relaxation": {"source": "a calculated one from the Open Quantum Materials Database", "space_group": "Cmcm", "cell": {"a": 4.481, "b": 15.874, "c": 12.392}, "sites": [["K", "4c", 0, 0.2573, 0.25], ["Pb", "4a", 0, 0, 0], ["Ga", "4c", 0, 0.5486, 0.25], ["Te", "4c", 0, 0.9413, 0.25], ["Te", "8f", 0, 0.3618, 0.5728]]}}, "values": {"formation_energy_eV_per_atom": -0.684, "energy_above_hull_meV_per_atom": 39, "cohesive_energy_eV_per_atom": 3.11, "band_gap_eV": 0.26, "gap_is_direct": false, "least_direct_gap_eV": 0.66, "density_g_per_cm3": 5.59, "volume_Å3_per_atom": 34.57, "magnetic_order": "none", "formation_energy_with_spin_orbit_eV_per_atom": -0.646, "band_gap_with_spin_orbit_eV": 0.13, "least_direct_gap_with_spin_orbit_eV": 0.44, "dimensions_of_bonding": 3, "is_polar": false, "nearest_neighbours_Å": {"Ga–Te": 2.59, "Pb–Te": 3.18, "K–Te": 3.57}, "neighbours": {"K": "8 Te (2 at 3.57, 4 at 3.58 and 2 at 4.21 Å) and 2 Ga at 3.89 Å [1 more Te at 4.88 Å]", "Pb": "6 Te (2 at 3.18 and 4 at 3.23 Å) [PbTe₆ octahedron, angles 86 to 94°]", "Ga": "4 Te (2 at 2.59 and 2 at 2.78 Å) [GaTe₄ tetrahedron, angles 105 to 114°]", "Te1": "2 Ga at 2.78 Å (105° apart), 2 Pb at 3.18 Å and 2 K at 3.57 Å", "Te2": "1 Ga at 2.59 Å, 2 Pb at 3.23 Å and 3 K (2 at 3.58 and 1 at 4.21 Å)"}, "shortest_distances_of_other_pairs_Å": {"Pb–Ga": 3.84}, "lowest_mixture_of_other_formulas": [{"formula": "KGaTe2", "space_group": "I4/mcm", "share_of_atoms": 0.667, "formation_energy_eV_per_atom": -0.839, "structure_is_by_analogy": true}, {"formula": "PbTe", "space_group": "Fm-3m", "share_of_atoms": 0.333, "formation_energy_eV_per_atom": -0.489, "structure_is_from": "the Materials Project"}], "energy_above_that_mixture_meV_per_atom": 39}, "notes_on_the_results": {"notes": ["With a gap as narrow as this crystal's, r²SCAN+rVV10 can put the wrong valley lowest, as it does in Ge.", "Through its 6 Te, Pb shares edges with 2 Pb and 4 Ga, and corners with 2 Pb (Pb–Te–Pb 146°). Through its 4 Te, Ga shares edges with 4 Pb, and corners with 2 Ga (Ga–Te–Ga 105°). That count leaves out K.", "No moments survive from a start with parallel spins.", "The band gap is indirect, from a point near k = (0.18, 0, 0) to the zone-boundary point k = (0, 1, 0). The least direct gap lies at the zone-boundary point k = (0, 1, 0). Here k is in the reciprocal axes of the conventional cell."], "on_the_method": {"known_error": "On compounds with a large volume per atom in our tests, it missed measured formation enthalpies by 0.06 eV per atom and volumes by 1.7% on average. Its competing phases and elements may have used any of our builds. Put on one zero, their energies agreed within 0.13 meV per atom in nine of ten, but about one magnetic run in fifty ended in another state."}}, "run_times": {"relaxation_and_ground_state": ["The learned potential PET-MAD, first guess at the structure, which DFT may not use (12 atoms): 10 s on 4 vCPUs (Intel Xeon).", "r²SCAN+rVV10 single point, 5 runs (12 atoms): from 11 s (40 k-points, light settings) to 36 s (40 k-points, spin-polarised, light settings) on 4 vCPUs (Intel Xeon), summing to 2.0 min.", "r²SCAN+rVV10 relaxation (12 atoms, 81 k-points, 8 steps): 26 s on 16 vCPUs (Intel Xeon).", "r²SCAN+rVV10 single point with band energies, 2 runs (12 atoms, 81 k-points): 9 s (bands at 34 k-points) and 14 s (bands at 83 k-points) on 16 vCPUs (Intel Xeon).", "r²SCAN+rVV10 single point with band energies, 2 runs (12 atoms, 81 k-points, bands at 7 k-points): 28 to 33 s each on 4 vCPUs (Intel Xeon).", "r²SCAN+rVV10+SOC single point with band energies, 2 runs (12 atoms, 40 k-points): 11 s (bands at 12 k-points) and 35 s (with a search for the band edges over many further k-points) on 16 vCPUs.", "Together these used 38 vCPU-minutes."]}}